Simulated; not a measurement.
{"property": "binding energies and charge levels of a defect pair", "host": "zinc-blende GaAs", "formula": "GaAs", "space_group": "F-43m", "defect": "B on a site of Ga next to B on a site of Ga", "symbol": "B_Ga–B_Ga", "method": "The defects' values and the gaps are calculated by DFT, and not measured. The main ones are the hybrid HSE06's, with r²SCAN's beside them where those were obtained. The program is the DFT code, a plane-wave PAW code, at 420 eV, with one mean-value k-point in each supercell. In every functional the cell is held at r²SCAN's lattice, and the host's sites and the distances between them are r²SCAN's. At each charge r²SCAN relaxed many starts in the small cell (sites, bonds made or broken, spins and random moves), and the best of those in the main cell. HSE06 then relaxed the best few at the charges that might be stable, with further starts where a carrier might settle on one atom. In the main cell the lowest states' energies add r²SCAN's change from that k-point to a 2×2×2 mesh. Charged cells have Kumagai and Oba's correction (Phys. Rev. B 89, 195205), by our own code, with the static permittivity. Band edges are the perfect crystal's in the same functional, a hybrid's from a coarse mesh plus r²SCAN's change to a fine one, and they aren't shifted to the measured gap. As a check of the size, r²SCAN's lowest structures were relaxed again in the large cell. There is no spin–orbit coupling, dispersion term or vibrational energy. Each run's spin is collinear and fixed. Open shells with no net spin were tried only on dangling bonds in a covalent crystal, or where some moments had turned over by themselves. Holes on separate anions were mostly tried only with parallel spins, so their net spin is undecided.", "known_error": "Against 60 measured levels of pairs, most of them in Si and none a deep one in an oxide, this method's HSE06 missed by 0.09 eV on average and by at most 0.42, so close levels or spins may be in the wrong order, and 14 of the 60 came out metastable or at or beyond a band's edge. Against 18 measured binding energies HSE06 missed by 0.21 eV on average and by at most 0.74, nearly always binding too strongly. Other functionals' values weren't checked against measurements. Levels in wide-gap oxides and nitrides are probably less sure, since they move with the share of exact exchange. The large cell moved about 95% of r²SCAN's levels and bindings by 0.09 eV or less, though it tends to move a layered host's further. Searching 61 defects again, with three times the random moves, found a lower state in HSE06 for 5 of them, by 0.2 to 0.5 eV, and at 7 of 183 stable charges.", "definitions": "The two parts are nearest neighbours of their kinds of site, and an interstitial lies beside its partner or on an atom beside it. A binding energy is the separate parts' energy less the pair's, so it's positive where they attract. At a fixed charge the parts share it in the cheapest way that their counted states allow, which may leave a hole (h⁺) or an electron (e⁻) to the crystal. At a given Fermi level each has its own stable charge, and electrons come and go at that level. A neutral defect is the lowest of its neutral state and its charged ones with their carriers given to the crystal, at the band's edge or self-trapped. Each charge has the lowest sites, shape and spin that were found for it, so a level may join states on unlike sites. Levels are thermodynamic. Stable charges, structures and unlabelled values are HSE06's. A level at or just beyond an edge is of a localised state, and may lie inside the real gap, above all where HSE06's is too narrow. Another functional's values are for the same charges, from its own valence band, and may lie outside its own gap. They're left out where no such state was obtained in it, or its lowest isn't counted. A state isn't counted if a carrier has over 30% of its weight spread on the far half of the atoms, so shallow, hydrogen-like levels are missing, and such a donor or acceptor shows as charged across the gap. Nor is one in which the host breaks down at an extreme charge, by joining its anions with more holes than the parts bring or by further atoms leaving their sites, though most that have a milder charge's shape do count, as do most pairs with v_O at +2. Such states weren't searched in full. A state's energy is its cell's less the perfect cell's, with its electrons exchanged at the valence band's top and no reservoir for its atoms. Its nearest atoms are in Å from its middle. An atom's moment is the spin in its share of the cell, which can be a neighbour's dangling bond's. A small v is a vacancy.", "notes_with_values_in_HSE06_unless_they_name_another_method": [], "band_gap_eV": {"HSE06": 1.35, "r2SCAN": 0.96}, "binding_energies": {"at_fixed_charge": [{"reaction": "B_Ga(0) + B_Ga(0) → B_Ga–B_Ga(0)", "binding_eV": {"HSE06": -0.15, "r2SCAN": -0.13, "r2SCAN_in_the_large_cell": -0.12}}], "by_fermi_level_in_HSE06": [{"fermi_level": "the valence band's top", "reaction": "B_Ga(0) + B_Ga(0) → B_Ga–B_Ga(0)", "binding_eV": {"HSE06": -0.15}}, {"fermi_level": "mid-gap", "reaction": "B_Ga(0) + B_Ga(0) → B_Ga–B_Ga(0)", "binding_eV": {"HSE06": -0.15}}, {"fermi_level": "the conduction band's bottom", "reaction": "B_Ga(0) + B_Ga(0) → B_Ga–B_Ga(0)", "binding_eV": {"HSE06": -0.15}}], "between_neutral_defects_in_HSE06": {"binding_eV": {"HSE06": -0.15}, "with_their_carriers_in_the_crystal": []}, "further_apart_in_r2SCAN": {"charge": 0, "about": "Some pairings beyond nearest neighbours, on the nearest pair's kinds of site, each relaxed once at its spin, with no search. A negative energy means that it's bound more strongly.", "pairings": [{"sites_apart_Å": 5.67, "energy_above_the_nearest_pair_eV": {"r2SCAN": -0.14}}]}}, "stable_charges_in_HSE06": [0], "charge_transition_levels": [], "parts_alone": {"B_Ga": {"stable_charges_in_HSE06": [0], "charge_transition_levels": []}}, "states": [{"method": "HSE06, with r²SCAN's change to the finer mesh in its energy", "charge": 0, "stable_for_fermi_levels_eV": [0.0, 1.35], "net_spin_μB": 0, "structure": "One B lies on a 4-fold site of Ga, with 4 As at 2.15 to 2.22 Å. One B lies on a 4-fold site of Ga, with 4 As at 2.15 to 2.22 Å. Those two atoms are 3.80 Å apart.", "energy_eV": {"HSE06": 7258.272}, "of_which_Kumagai_Oba_correction_eV": 0, "nearest_atoms": ["B 0.00 -1.34 -1.34", "B 0.00 1.34 1.34", "As -1.23 -2.65 -0.16", "As -1.23 0.16 2.65", "As -1.23 -0.16 -2.65", "As -1.23 2.65 0.16", "As 1.27 2.61 2.60", "As 1.27 -2.60 -2.61", "As 1.14 0.00 0.00"]}], "search": {"charges_tried": [-2, -1, 0, 1, 2], "r2SCAN_relaxations_in_the_small_cell": 200, "r2SCAN_relaxations_in_the_main_cell": 10, "HSE06_relaxations": 1}, "host_crystal": {"lattice": "relaxed in r²SCAN", "primitive_cell_Å": ["2.8335 -2.8335 0.0000", "-2.8335 0.0000 -2.8333", "2.8335 2.8335 0.0000"], "atoms_Å": ["Ga 0.0000 0.0000 0.0000", "As 1.4167 -1.4167 -1.4167"], "static_permittivity_in_r2SCAN_xx_yy_zz": [13.6, 13.6, 13.6], "supercells": {"small": {"atoms": 64, "nearest_image_Å": 11.3}, "main": {"atoms": 216, "nearest_image_Å": 17.0, "matrix": [[3, 6, 3], [3, 0, 3], [3, 0, -3]], "k_point": [0.23, -0.23, -0.25]}, "large": {"atoms": 440, "nearest_image_Å": 23.7}}}, "run_times": ["search of many r²SCAN relaxations, four at a time, in the small cell, 6 runs (64 atoms): 1,046 to 1,689 s each on 16 vCPUs (AMD EPYC).", "r²SCAN relaxation, in the main cell: 72 s on 32 vCPUs (AMD EPYC).", "r²SCAN relaxation, in the main cell, 11 runs: 6 to 13 s each on one H100.", "HSE06 band edges, in the primitive cell (2 atoms): 15 s on 32 vCPUs (AMD EPYC).", "r²SCAN band edges, in the primitive cell, 2 runs (2 atoms): 6 to 25 s each on 32 vCPUs (AMD EPYC).", "HSE06 relaxation, in the main cell, 2 runs: 16 to 19 s each on one H100.", "r²SCAN single point, in the main cell on 2×2×2 k-points: 273 s on 32 vCPUs (AMD EPYC).", "r²SCAN single point, in the main cell on 2×2×2 k-points, 5 runs: 11 to 19 s each on one H100.", "r²SCAN single point, in the main cell: 5 s on one H100.", "r²SCAN relaxation, in the large cell, 2 runs: 14 to 17 s each on one H100."]}